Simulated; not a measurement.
{"formula": "AlF3", "space_group": "Pm-3m", "property": "relaxed structure and formation energy", "method": {"name": "r²SCAN", "program": "dft", "known_error": "On oxides and halides in our tests, it missed measured formation enthalpies by 0.07 eV per atom and volumes by 1% on average. Its competing phases and elements may have used one too. Put on one zero, their energies agreed within 0.13 meV per atom in nine of ten, but about one magnetic run in fifty ended in another state."}, "notes": ["A learned potential took the relaxation's first steps, and DFT finished it. No distortion of lower symmetry was looked for, except any that an order of spins or orbitals brings, so the crystal may be unstable against one.", "The hull is built from a list of measured and predicted phases of these elements, in the same method. Most of those were relaxed by a learned potential and then loosely by DFT, which in a few left the potential's cell as it was.", "The formation energy is relative to fcc Al and F₂ molecules.", "A real form can lie above another if it is made at high pressure or temperature. DFT can also misrank two forms, as r²SCAN puts rutile above anatase, and hcp Co above bcc.", "The gap of a halide in r²SCAN is typically 25 to 35% too narrow, by our tests."], "structure": {"cell": {"a": 3.596}, "sites": [["Al", "1a", 0, 0, 0], ["F", "3d", 0.5, 0, 0]], "relaxed_in": "r²SCAN", "before_relaxation": {"source": "a calculated one from the Materials Project", "space_group": "P321", "cell": {"a": 5.119, "c": 6.35}, "sites": [["Al", "1a", 0, 0, 0], ["Al", "2d", "1/3", "2/3", 0.3335], ["F", "3f", 0.5235, 0, 0.5], ["F", "6g", 0.1587, 0.3335, 0.1667]]}}, "values": {"formation_energy_eV_per_atom": -3.86, "energy_above_hull_meV_per_atom": 10, "cohesive_energy_eV_per_atom": 5.42, "band_gap_eV": 8.66, "gap_is_direct": false, "least_direct_gap_eV": 9.52, "density_g_per_cm3": 3.0, "volume_Å3_per_atom": 11.62, "magnetic_order": "none", "dimensions_of_bonding": 3, "is_polar": false, "nearest_neighbours_Å": {"Al–F": 1.8}, "neighbours": {"Al": "6 F at 1.80 Å [AlF₆ octahedron]", "F": "2 Al at 1.80 Å (180° apart)"}, "shortest_distances_of_other_pairs_Å": {"Al–Al": 3.6}, "lowest_mixture_of_other_formulas": [{"formula": "F2", "space_group": "C2/c", "share_of_atoms": 0.75, "formation_energy_eV_per_atom": -0.048, "structure_is_from": "the Materials Project"}, {"formula": "Al", "share_of_atoms": 0.25}], "energy_above_that_mixture_meV_per_atom": -3824}, "measured": ["Measured on AlF3 (R-3c): band gap 11.0 eV (approximate value).", "Measured on AlF3 (R-3c): cohesive energy 5.35 eV per atom (heats of formation).", "Measured on AlF3 (R-3c): cohesive energy 2067.5 kJ/mol (298 K, enthalpy of atomisation at 298.15 K).", "Measured on AlF3 (R-3c): density 3.07 g/cm³ (288 to 298 K).", "Measured on AlF3 (trigonal, R-3c): density 3.1 g/cm³.", "Measured on AlF3 (R-3c): formation enthalpy -1491 kJ/mol (298 K).", "Measured on AlF3 (hexagonal, R-3c): formation enthalpy -1510.4 kJ/mol (298 K).", "Measured on AlF3 (R-3c): volume 10.90 Å³/atom (diffraction)."], "notes_on_the_results": {"notes": ["The crystal's relaxation began in space group P321 with 12 atoms in the primitive cell, and ended within 0.03 Å of the higher symmetry of space group Pm-3m.", "Through its 6 F, Al shares corners with 6 Al (Al–F–Al 180°).", "The crystal lies 10 meV per atom above another structure of this formula, a measured one (COD 1000467) in space group R-3c. That structure has a formation energy of −3.870 eV per atom and 10.8 Å³ per atom, and is listed with 8 atoms in its primitive cell. On its own mesh of k-points, that structure's gap is 9.1 eV in r²SCAN.", "The relaxed crystal is itself among the listed phases, one from the Materials Project, and the Materials Project or the COD lists a sample in that entry's space group, which needn't be the relaxed crystal's.", "No moments survive from a start with parallel spins.", "The band gap is indirect, from R to Γ. The least direct gap lies at Γ."]}, "run_times": {"relaxation_and_ground_state": ["r²SCAN single point, 4 runs: from 4 s (4 atoms, 256 k-points, spin-polarised) to 10 s (12 atoms, 100 k-points, spin-polarised) on 4 vCPUs (AMD EPYC), summing to 26 s.", "r²SCAN relaxation, 2 runs: 5 s (4 atoms, 256 k-points, 2 steps) and 12 s (12 atoms, 100 k-points, 7 steps) on 4 vCPUs (AMD EPYC).", "r²SCAN single point with band energies, 2 runs (4 atoms, 256 k-points): 4 s (bands at 4 k-points) and 5 s (bands at 55 k-points) on 4 vCPUs (AMD EPYC).", "Together these used 3.5 vCPU-minutes."]}}